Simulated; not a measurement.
{"material": "amorphous Al₂O₃", "defect": "O vacancy", "method": "These results are calculated by density functional theory, in the hybrid HSE06 unless a key names another functional. The film is modelled by 6 periodic cells, with no surface, which were chosen from 8 for a low energy and a wide gap. First the learned potential PET-MAD-S 1.6 quenched them from the melt at about 60 K/ps, with springs to keep hot anions from pairing. r²SCAN then aged each by keeping whichever of over 100 local disturbances lowered it, and r²SCAN+rVV10 relaxed it to zero stress. Plain r²SCAN then relaxed its atoms once more. Each site is a random O atom of a cell. The film only relaxes about the defect, and isn't melted or annealed with it. The search can move the defect by a bond or more, and to another place at each charge. Our plane-wave PAW DFT code relaxed each charge at fixed volume and spin, first in r²SCAN (500 eV) from distorted starts and from the neighbouring charges' structures, and then in HSE06 (450 eV) from the best of those, at the k-point (¼, ¼, ¼), with Γ too for the band edges. Spin–orbit coupling and zero-point motion are left out. Charged cells have Kumagai and Oba's correction, and vertical levels that of Gake et al., both in our own code, with the film's dielectric constants from perturbation theory in r²SCAN, at Γ in one to three of its cells.", "known_error": "In our tests, mostly on vacancies, H and main-group guests in oxides and nitrides, a site's thermodynamic level in HSE06 moved by 0.05 eV in VASP at the same structures (root mean square), by 0.2 in a cell four times as large, and by 0.2 with 60% more starts, which moved a mean of six sites by 0.1. Most hardly moved, and a few by 1 eV or more. Those starts moved HSE06's vertical levels by 0.4 eV, and formation energies in both HSE06 and r²SCAN by 0.2, apart from two sites in Si₃N₄. Where we compared them, HSE06's gaps of such cells lay from about 1.5 eV under measured ones (SiO₂ and AlN) to about 1 over (Nb₂O₅), so whether a level near an edge is in a real film's gap isn't settled.", "check_against_measurements": "In HSE06, eleven vertical levels in amorphous oxides were 0.9 eV from measured absorption, photoemission and detrapping energies (root mean square), which misses our bar of 0.6, though an absorption also has the attraction that these leave out. The error in a change was 1.2 eV, against 2.1 for predicting none. HSE06's thermodynamic levels in two silicate glasses failed against redox potentials in melts: under 80% of pairs were in order, and changes were worse than predicting none. A melt compensates each charge and these cells don't, and the errors follow the defect's charge, by about 1 eV for each unit.", "definitions": "A level is the Fermi level at which two relaxed charges are equal in energy, whatever barrier lies between them. A vertical level keeps the atoms of its first charge, and has no attraction between electron and hole. Each method's edges are its own highest filled and lowest empty levels of the same cell with nothing added. They can be tail states, and they and the film's own traps can lie on the miscoordinated atoms that a fast quench leaves. U is the level at which a charge gains an electron less that at which it loses one. It is given only at sites where every carrier is on or beside the defect, so its mean needn't be the difference of the mean levels. A carrier counts as spread if under about half of it lies in a sphere of 15 atoms' volume. So small a cell can't hold a shallow, hydrogen-like state. A state with no unpaired electron is spin-restricted. Each method has its own state of each charge, which is the lowest that it found, except that one with a spread carrier has to be 0.7 eV lower to count, and one with a carrier trapped elsewhere 0.5 eV. Charges that weren't tried can be lower, as the film itself can trap further carriers. A bond is any contact within 0.45 Å of the covalent radii's sum that no third atom bridges at over 80°. Formation energies have the Fermi level at the method's own valence edge, and exchange atoms with O₂ molecules. They leave out what the glass itself gained, where undoing the defect shows a gain. That as first relaxed is of the vacancy where it was made, with no search. An atom's spin or share is that in its Voronoi cell.", "charges_tried": ["+2", "+1", "0", "−1", "−2"], "site": "2 of 12", "place_angstrom": [8.32, 8.74, 7.01], "bonds_of_the_O_that_was_there_in_r2scan": "Al at 1.78, Al at 1.82, Al at 1.87 Å", "the_host_cells_atoms_by_number_of_bonds_in_r2scan": {"Al": {"4": 15, "5": 23, "6": 6}, "O": {"3": 53, "4": 13}}, "structure_before_relaxing_made_from_the_r2scan_host": {"lattice_angstrom": [[10.613, 0.201, -0.081], [0.205, 10.437, 0.081], [-0.082, 0.079, 10.507]], "positions_angstrom": {"Al1": [0.09, 1.56, 0.84], "Al2": [10.36, 4.73, 2.03], "Al3": [6.08, 9.12, 5.41], "Al4": [9.08, 7.19, 0.72], "Al5": [10.92, 10.19, 6.19], "Al6": [1.1, 4.56, 4.69], "Al7": [6.62, 8.23, 0.24], "Al8": [9.06, 8.56, 5.36], "Al9": [1.17, 6.33, 0.69], "Al10": [4.14, 3.89, 6.07], "Al11": [7.08, 5.2, 1.77], "Al12": [8.58, 2.74, 2.85], "Al13": [2.58, 0.48, 10.49], "Al14": [9.51, 4.34, 10.03], "Al15": [2.22, 7.5, 3.26], "Al16": [2.23, 0.08, 2.8], "Al17": [2.49, 2.92, 2.47], "Al18": [5.13, 1.25, 6.06], "Al19": [7.21, 7.86, 8.08], "Al20": [0.53, 5.56, 7.91], "Al21": [8.42, 10.6, 7.16], "Al22": [1.73, 3.21, 9.79], "Al23": [7.7, 0.56, 4.2], "Al24": [4.94, 3.39, 0.65], "Al25": [4.23, 6.46, 1.15], "Al26": [4.42, 6.78, 4.52], "Al27": [8.57, 10.39, 1.24], "Al28": [3.4, 0.84, 7.99], "Al29": [3.11, 9.39, 5.75], "Al30": [7.22, 7.48, 3.51], "Al31": [3.38, 5.25, 9.05], "Al32": [4.31, 8.61, 8.99], "Al33": [5.32, 0.55, 1.58], "Al34": [9.28, 2.84, 5.79], "Al35": [1.35, 7.0, 5.89], "Al36": [0.6, 8.96, 0.97], "Al37": [8.89, 1.88, 8.99], "Al38": [0.77, 8.59, 8.83], "Al39": [8.07, 4.79, 7.88], "Al40": [5.87, 0.5, 9.29], "Al41": [1.98, 2.05, 5.36], "Al42": [5.67, 2.74, 3.42], "Al43": [5.21, 6.2, 7.2], "Al44": [8.29, 5.3, 4.63], "O45": [2.55, 9.13, 3.89], "O46": [5.61, 7.96, 4.1], "O47": [4.9, 7.86, 0.37], "O48": [7.68, 9.16, 4.2], "O49": [2.32, 1.61, 3.64], "O50": [1.3, 4.11, 2.92], "O51": [4.42, 4.56, 7.69], "O52": [2.65, 3.84, 5.13], "O53": [8.09, 3.51, 9.12], "O54": [4.93, 5.49, 5.53], "O55": [3.56, 0.18, 1.6], "O56": [6.92, 5.65, 3.52], "O57": [7.93, 7.68, 9.81], "O58": [6.89, 6.04, 7.9], "O59": [4.64, 10.19, 5.4], "O60": [0.76, 0.08, 1.77], "O61": [8.58, 7.0, 4.72], "O62": [9.1, 1.82, 7.19], "O63": [3.36, 1.94, 6.51], "O64": [9.35, 4.43, 3.54], "O65": [6.83, 9.94, 0.89], "O66": [7.57, 0.63, 8.7], "O67": [8.4, 4.39, 6.17], "O68": [5.33, 2.82, 5.15], "O69": [6.1, 9.01, 8.99], "O70": [10.71, 7.76, 10.08], "O71": [4.14, 6.87, 8.51], "O72": [3.13, 7.54, 5.64], "O73": [3.75, 6.57, 2.88], "O74": [10.49, 2.8, 9.6], "O75": [10.85, 8.54, 5.49], "O76": [1.85, 2.16, 0.93], "O77": [9.48, 8.92, 1.32], "O78": [8.15, 2.31, 4.53], "O79": [1.4, 6.33, 4.22], "O80": [1.78, 4.55, 8.55], "O81": [2.77, 6.14, 10.64], "O82": [0.5, 5.4, 6.19], "O83": [0.35, 2.83, 5.37], "O84": [1.73, 7.82, 1.67], "O85": [5.88, 7.9, 6.69], "O86": [1.59, 0.27, 5.76], "O87": [7.36, 7.29, 1.71], "O88": [10.36, 6.49, 1.81], "O89": [0.6, 4.6, 0.35], "O90": [8.48, 0.91, 2.59], "O91": [5.16, 1.19, 7.84], "O92": [9.6, 5.42, 8.55], "O93": [9.32, 0.88, 0.03], "O94": [9.36, 10.47, 5.44], "O95": [4.26, 3.12, 2.33], "O96": [1.21, 7.22, 7.77], "O97": [6.96, 3.41, 2.33], "O98": [9.81, 3.02, 1.61], "O99": [6.74, 0.37, 5.86], "O100": [2.28, 1.61, 9.1], "O101": [5.49, 5.13, 0.93], "O102": [5.94, 1.0, 3.18], "O103": [5.6, 1.76, 0.26], "O104": [8.56, 5.19, 0.74], "O105": [3.3, 9.5, 7.62], "O106": [3.5, 3.78, 10.14], "O107": [4.25, 10.33, 9.73], "O108": [1.6, 9.6, 10.1], "O109": [10.49, 9.99, 7.86]}}, "gap_in_hse06_ev": 5.55, "gap_in_r2scan_ev": 4.45, "levels": [{"charges": "+2/+1", "above_valence_edge_in_hse06_ev": 4.77, "below_conduction_edge_in_hse06_ev": 0.78, "above_valence_edge_in_r2scan_ev": 3.92}, {"charges": "+1/0", "above_valence_edge_in_hse06_ev": 3.82, "below_conduction_edge_in_hse06_ev": 1.73, "above_valence_edge_in_r2scan_ev": 3.05}, {"charges": "0/−1", "above_valence_edge_in_hse06_ev": 5.94, "below_conduction_edge_in_hse06_ev": -0.39, "above_valence_edge_in_r2scan_ev": 4.99, "notes_on_hse06": ["Here it lies above the conduction edge, so charge −1 is at best metastable."]}, {"charges": "−1/−2", "above_valence_edge_in_hse06_ev": 5.29, "below_conduction_edge_in_hse06_ev": 0.26, "above_valence_edge_in_r2scan_ev": 4.42, "notes_on_hse06": ["Here neither charge is the lowest anywhere in the gap."]}, {"charges": "+2/0", "above_valence_edge_in_hse06_ev": 4.29, "below_conduction_edge_in_hse06_ev": 1.26, "above_valence_edge_in_r2scan_ev": 3.49}, {"charges": "0/−2", "above_valence_edge_in_hse06_ev": 5.62, "below_conduction_edge_in_hse06_ev": -0.06, "above_valence_edge_in_r2scan_ev": 4.71, "notes_on_hse06": ["Here it lies above the conduction edge, so charge −2 is at best metastable."]}], "vertical_levels": [{"from_charge": "+1", "to_charge": "+2", "above_valence_edge_in_hse06_ev": 1.99, "below_conduction_edge_in_hse06_ev": 3.57}, {"from_charge": "+1", "to_charge": "0", "above_valence_edge_in_hse06_ev": 5.44, "below_conduction_edge_in_hse06_ev": 0.12}, {"from_charge": "0", "to_charge": "+1", "above_valence_edge_in_hse06_ev": 1.9, "below_conduction_edge_in_hse06_ev": 3.66}, {"from_charge": "−1", "to_charge": "0", "above_valence_edge_in_hse06_ev": 3.55, "below_conduction_edge_in_hse06_ev": 2.0}, {"from_charge": "−1", "to_charge": "−2", "above_valence_edge_in_hse06_ev": 6.7, "below_conduction_edge_in_hse06_ev": -1.15, "notes_on_hse06": ["Here it lies within the conduction band."]}, {"from_charge": "−2", "to_charge": "−1", "above_valence_edge_in_hse06_ev": 3.11, "below_conduction_edge_in_hse06_ev": 2.45}], "u_by_charge_in_hse06_ev": {"+1": -0.95, "0": 2.13, "−1": -0.65}, "neutral_formation_energy_as_first_relaxed_in_hse06_ev": 6.63, "neutral_formation_energy_as_first_relaxed_in_r2scan_ev": 6.92, "states_in_hse06": [{"charge": "+2", "unpaired_electrons": 0, "lowest_of_the_charges_tried_at_fermi_levels": "below 4.29 eV", "formation_energy_in_hse06_ev": -2.25, "formation_energy_in_r2scan_ev": -0.3, "correction_included_in_hse06_ev": 0.7, "O_atoms_that_moved_over_1.2_angstrom_and_may_have_moved_the_defect": 2, "unpaired_electrons_tried_in_either_method": [0], "starts": {"HSE06": 1, "r²SCAN": 12}, "largest_force_ev_per_angstrom": 0.012, "relaxed_positions_of_atoms_that_moved_over_0.15_angstrom": {"Al3": [6.16, 9.16, 6.0], "Al7": [6.61, 8.25, 0.51], "Al8": [9.12, 8.58, 5.21], "Al13": [2.77, 0.19, 10.35], "Al19": [7.36, 7.74, 8.13], "Al26": [4.48, 6.81, 4.66], "Al30": [7.26, 7.5, 3.68], "Al32": [4.32, 8.5, 8.73], "Al40": [5.85, 0.89, 9.28], "Al43": [5.17, 5.83, 7.37], "O46": [5.9, 7.84, 4.84], "O47": [4.97, 7.84, 0.14], "O48": [7.89, 9.16, 3.97], "O51": [4.4, 4.31, 7.8], "O54": [4.81, 5.46, 5.68], "O57": [7.75, 7.87, 9.83], "O59": [4.7, 10.15, 5.58], "O69": [5.82, 8.53, 7.71], "O71": [4.08, 6.71, 8.44], "O73": [3.98, 6.85, 2.92], "O76": [1.76, 2.27, 1.0], "O79": [1.58, 6.34, 4.24], "O85": [8.1, 8.68, 6.81], "O91": [5.14, 1.35, 7.78], "O98": [9.69, 3.1, 1.45], "O100": [2.42, 1.49, 9.18], "O104": [8.48, 5.34, 0.66], "O107": [4.55, 10.19, 9.59], "O108": [1.69, 9.44, 10.06], "O109": [10.36, 9.85, 7.85]}}, {"charge": "+1", "unpaired_electrons": 1, "carriers": "on or beside the defect", "formation_energy_in_hse06_ev": 2.52, "formation_energy_in_r2scan_ev": 3.62, "correction_included_in_hse06_ev": 0.17, "O_atoms_that_moved_over_1.2_angstrom_and_may_have_moved_the_defect": 2, "atoms_with_most_spin": [{"atom": "Al19", "spin": 0.23, "from_where_the_vacancy_was_made_angstrom": 1.9, "bonds": "O at 1.79, O at 1.80, O at 1.84, O at 1.93 Å"}, {"atom": "Al32", "spin": 0.16, "from_where_the_vacancy_was_made_angstrom": 4.1, "bonds": "O at 1.81, O at 1.82, O at 1.85, O at 1.89 Å"}, {"atom": "Al7", "spin": 0.13, "from_where_the_vacancy_was_made_angstrom": 4.4, "bonds": "O at 1.69, O at 1.80, O at 1.82, O at 1.85 Å"}], "unpaired_electrons_tried_in_either_method": [1], "starts": {"HSE06": 1, "r²SCAN": 24}, "largest_force_ev_per_angstrom": 0.037, "relaxed_positions_of_atoms_that_moved_over_0.15_angstrom": {"Al7": [6.59, 8.21, 0.44], "Al13": [2.84, 0.08, 10.32], "Al16": [2.26, 0.13, 2.66], "Al29": [3.07, 9.47, 5.6], "Al32": [4.48, 8.58, 8.4], "Al40": [5.86, 0.8, 9.29], "Al43": [5.21, 6.01, 7.33], "O46": [5.67, 7.87, 4.39], "O47": [4.96, 7.91, 0.75], "O55": [3.62, 0.16, 1.47], "O69": [5.71, 8.24, 7.07], "O76": [1.79, 2.31, 1.0], "O85": [8.23, 8.73, 6.99], "O100": [2.45, 1.45, 9.22], "O105": [3.26, 9.58, 7.48], "O107": [4.58, 10.08, 9.53], "O108": [1.72, 9.41, 10.03]}}, {"charge": "0", "unpaired_electrons": 0, "carriers": "on or beside the defect", "lowest_of_the_charges_tried_at_fermi_levels": "above 4.29 eV", "formation_energy_in_hse06_ev": 6.34, "formation_energy_in_r2scan_ev": 6.67, "O_atoms_that_moved_over_1.2_angstrom_and_may_have_moved_the_defect": 2, "other_minima": [{"uncorrected_energy_over_this_in_hse06_ev": 0.29, "unpaired_electrons": 0}], "unpaired_electrons_tried_in_either_method": [0, 2], "starts": {"HSE06": 2, "r²SCAN": 48}, "largest_force_ev_per_angstrom": 0.026, "relaxed_positions_of_atoms_that_moved_over_0.15_angstrom": {"Al13": [2.76, 0.17, 10.36], "Al19": [7.17, 7.89, 8.24], "Al32": [4.63, 8.59, 8.46], "Al40": [5.88, 0.72, 9.32], "O46": [5.63, 7.9, 4.25], "O47": [4.98, 7.93, 0.84], "O69": [5.64, 8.06, 6.88], "O76": [1.81, 2.3, 0.99], "O85": [8.17, 8.75, 7.0], "O100": [2.4, 1.49, 9.2], "O105": [3.34, 9.56, 7.5], "O107": [4.47, 10.18, 9.58], "O108": [1.68, 9.47, 10.05]}}, {"charge": "−1", "unpaired_electrons": 1, "carriers": "on or beside the defect", "formation_energy_in_hse06_ev": 12.28, "formation_energy_in_r2scan_ev": 11.66, "correction_included_in_hse06_ev": 0.27, "shortest_new_or_shortened_unbridged_contacts_between_the_films_cations": ["Al8–Al19 at 2.59 Å"], "atoms_with_most_spin": [{"atom": "Al8", "spin": 0.34, "from_where_the_vacancy_was_made_angstrom": 1.3, "bonds": "O at 1.77, O at 1.83, Al at 2.59 Å"}, {"atom": "Al21", "spin": 0.21, "from_where_the_vacancy_was_made_angstrom": 2.0, "bonds": "O at 1.83, O at 1.86, O at 1.89, O at 2.10, O at 2.22 Å"}], "other_minima": [{"uncorrected_energy_over_this_in_hse06_ev": -0.22, "unpaired_electrons": 1, "carriers": "some trapped elsewhere in the film"}], "unpaired_electrons_tried_in_either_method": [1], "starts": {"HSE06": 2, "r²SCAN": 44}, "largest_force_ev_per_angstrom": 0.03, "relaxed_positions_of_atoms_that_moved_over_0.15_angstrom": {"Al5": [10.81, 10.17, 6.06], "Al8": [9.0, 8.03, 6.12], "Al19": [7.35, 7.76, 8.09], "Al34": [9.21, 2.62, 5.69], "O75": [10.68, 8.49, 5.54], "O78": [7.9, 2.44, 4.41], "O85": [6.04, 7.87, 6.69], "O94": [9.46, 11.02, 5.36]}}, {"charge": "−2", "unpaired_electrons": 0, "carriers": "on or beside the defect", "formation_energy_in_hse06_ev": 17.57, "formation_energy_in_r2scan_ev": 16.08, "correction_included_in_hse06_ev": 0.92, "shortest_new_or_shortened_unbridged_contacts_between_the_films_cations": ["Al8–Al15 at 2.52 Å", "Al19–Al21 at 2.63 Å"], "unpaired_electrons_tried_in_either_method": [0], "starts": {"HSE06": 1, "r²SCAN": 32}, "largest_force_ev_per_angstrom": 0.023, "relaxed_positions_of_atoms_that_moved_over_0.15_angstrom": {"Al5": [10.8, 10.18, 6.36], "Al8": [9.52, 8.6, 4.55], "Al10": [4.17, 4.01, 5.97], "Al13": [2.54, 0.3, 10.54], "Al15": [1.04, 7.84, 3.4], "Al19": [7.3, 8.02, 7.99], "Al21": [8.27, 10.34, 7.22], "Al26": [4.12, 6.83, 4.34], "Al35": [1.49, 6.98, 6.01], "Al38": [0.77, 8.43, 8.82], "Al43": [5.22, 6.33, 7.09], "O45": [2.32, 9.16, 3.95], "O48": [7.57, 9.18, 4.02], "O54": [4.81, 5.62, 5.44], "O60": [0.96, 0.11, 1.48], "O62": [9.19, 1.68, 7.14], "O73": [3.88, 6.24, 2.76], "O75": [10.99, 8.52, 5.77], "O76": [1.83, 2.35, 1.0], "O77": [9.49, 8.98, 1.14], "O79": [1.53, 6.38, 4.29], "O86": [1.45, 0.32, 5.88], "O94": [9.3, 10.27, 5.42], "O96": [1.35, 7.07, 7.88], "O100": [2.23, 1.51, 9.22], "O108": [1.72, 9.37, 10.02], "O109": [10.41, 9.86, 8.01]}}]}